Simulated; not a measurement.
{"formula": "C9H18B10", "space_group": "P-1", "property": "spin–orbit splittings at the band edges", "method": {"name": "r²SCAN with spin–orbit coupling", "program": "dft", "known_error": "In our tests on 11 semiconductors with no atom heavier than tellurium, r²SCAN's split-off energies were typically 5% under the measured ones (in Carrier and Wei, arXiv:cond-mat/0403409), while its gaps are usually too narrow, and its spin splittings have had only one test against measurement (Sakano et al., arXiv:1205.3005)."}, "notes": ["The bands, and so the gap, were made self-consistent with spin–orbit coupling, with no atom moved.", "The crystal has an inversion, which with time reversal keeps every level twofold, so no band's spins are split.", "Coordinates of k are in the reciprocal axes of the conventional cell.", "The remaining notes are on the crystal's structure and ground state.", "In a crystal of molecules, the gap in r²SCAN+rVV10 was typically 35 to 45% narrower than by G₀W₀ in our tests."], "values": {"r²SCAN_gap_without_the_coupling_eV": 3.71, "r²SCAN_gap_with_the_coupling_eV": 3.71, "valence_top_at": "near k = (0.12, 0.38, 0.42)", "conduction_bottom_at": "near k = (0.48, −0.4, 0.25)", "valence_spin_splitting_meV": 0, "valence_spin_splitting_coefficient_α_eV_Å": 0, "conduction_spin_splitting_meV": 0, "conduction_spin_splitting_coefficient_α_eV_Å": 0}, "structure": {"cell": {"a": 6.557, "b": 10.101, "c": 10.318, "alpha": 89.3, "beta": 74.73, "gamma": 83.9}, "sites": [["C", "2i", 0.0002, 0.2267, 0.2912], ["C", "2i", 0.0483, 0.3383, 0.357], ["C", "2i", 0.1009, 0.1856, 0.1642], ["C", "2i", 0.2491, 0.2715, 0.074], ["C", "2i", 0.2458, 0.3808, 0.3351], ["C", "2i", 0.2882, 0.2441, 0.9232], ["C", "2i", 0.3443, 0.2091, 0.6179], ["C", "2i", 0.4354, 0.3205, 0.2434], ["C", "2i", 0.4425, 0.2588, 0.1266], ["H", "2i", 0.0033, 0.3608, 0.6523], ["H", "2i", 0.0378, 0.0697, 0.6805], ["H", "2i", 0.075, 0.6178, 0.558], ["H", "2i", 0.0744, 0.0911, 0.1266], ["H", "2i", 0.1025, 0.7521, 0.0543], ["H", "2i", 0.1218, 0.8312, 0.6504], ["H", "2i", 0.1436, 0.4802, 0.8922], ["H", "2i", 0.1768, 0.3749, 0.0925], ["H", "2i", 0.1994, 0.0047, 0.9371], ["H", "2i", 0.2653, 0.4556, 0.4043], ["H", "2i", 0.2622, 0.7947, 0.4071], ["H", "2i", 0.3626, 0.1975, 0.5112], ["H", "2i", 0.3696, 0.911, 0.1158], ["H", "2i", 0.4055, 0.6161, 0.1423], ["H", "2i", 0.4348, 0.4453, 0.5969], ["H", "2i", 0.4162, 0.677, 0.7286], ["H", "2i", 0.4131, 0.7985, 0.93], ["H", "2i", 0.4923, 0.9725, 0.6449], ["B", "2i", 0.0663, 0.2381, 0.8671], ["B", "2i", 0.1275, 0.3081, 0.7059], ["B", "2i", 0.1481, 0.1329, 0.7234], ["B", "2i", 0.2135, 0.3777, 0.8351], ["B", "2i", 0.2473, 0.0937, 0.8637], ["B", "2i", 0.3868, 0.3585, 0.6732], ["B", "2i", 0.4207, 0.0751, 0.7014], ["B", "2i", 0.4316, 0.7852, 0.3292], ["B", "2i", 0.4852, 0.3199, 0.8148], ["B", "2i", 0.4942, 0.8559, 0.1681]], "relaxed_in": "r²SCAN+rVV10", "starting_structure": "a measured one from the Crystallography Open Database"}, "ground_state": {"method": "r²SCAN+rVV10", "program": "dft", "energy_above_hull_meV_per_atom": 133, "magnetic_order": "none"}, "notes_on_the_results": {"notes": ["Without the coupling, neither edge is a threefold level that lies clear of the other bands, so no split-off energy is given."]}, "run_times": {"this_property": ["r²SCAN single point, 2 runs (74 atoms): 6 s (16 k-points) and 25 s (60 k-points) on 16 vCPUs.", "r²SCAN single point with band energies, 2 runs (74 atoms, 16 k-points): 23 s (bands at 31 k-points) and 30 s (bands at 96 k-points) on 16 vCPUs.", "r²SCAN+SOC single point with band energies (74 atoms, 16 k-points, with a search for the band edges over many further k-points): 22 s on 16 vCPUs (AMD EPYC).", "Together these used 28 vCPU-minutes."]}}